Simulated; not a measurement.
{"formula": "LaPd8In2", "space_group": "C2/m", "property": "optical response and colour of a metal", "method": {"name": "r²SCAN", "program": "dft", "known_error": "In our tests on 21 metals, its reflectance near 633 nm missed the measured one by 4 percentage points in the median, but by 19 to 28 in copper, TiN and AuAl₂, and in an earlier test by 38 in VN."}, "notes": ["The spectrum is that of independent particles, without local fields or spin–orbit coupling. The free electrons' damping isn't calculated, but taken as 0.1 eV. The transitions between bands are smeared by 0.1 eV, and their lifetimes, which would smooth peaks and dips, are left out.", "A reflectance is a flat surface's at normal incidence, and the colour is that of its mirror reflection in daylight. They and ε are means over polarisations. The film is free-standing and has that mean ε, and the sunlight is AM1.5G. The sphere is far smaller than the wavelength, and a value for a range is a mean over photon energy.", "r²SCAN misplaces the f levels of La, so the transitions from or to them are unreliable.", "The lowest plasmon is taken as the first energy at which ε₁ rises through zero with an ε₂ under 2, or under 5 if that zero is sharp."], "values": {"unscreened_plasma_energy_of_free_electrons_eV": 3.83, "least_unscreened_plasma_energy_over_polarisations_eV": 3.45, "polarisation_of_plasmon_and_onset": "in the direction in which the crystal conducts best", "lowest_plasmon_eV": null, "interband_onset_eV": null, "reflectance_percent": {"450 nm": 51, "550 nm": 54, "633 nm": 55, "650 nm": 55}, "permittivity_at_633_nm": {"ε1": -2.3, "ε2": 19}, "interband_ε2": {"0.5 eV": 79, "0.75 eV": 51, "1 eV": 36, "1.25 eV": 27, "1.5 eV": 21, "2 eV": 18, "3 eV": 12, "5 eV": 7.0}, "plasmonic_quality_−ε1/ε2_at_633_nm": 0.12, "colour_CIELAB": {"L*": 78, "a*": 0, "b*": 3, "C*": 3}, "sunlight_absorbed_by_an_opaque_piece_percent": 40, "daylight_through_a_10_nm_film_percent": 26, "width_of_hyperbolic_range_eV": 0.0, "absorption_of_a_small_sphere_in_water_um2_per_um3": {"400 to 700 nm": 18, "700 to 1350 nm": 5.7}, "mean_interband_ε2_from_800_to_2500_nm": 40}, "structure": {"cell": {"a": 14.545, "b": 4.174, "c": 6.552, "beta": 107.79}, "sites": [["La", "2a", 0, 0, 0], ["Pd", "4i", 0.0956, 0, 0.47], ["Pd", "4i", 0.1822, 0, 0.9175], ["Pd", "4i", 0.3527, 0, 0.7881], ["Pd", "4i", 0.4595, 0, 0.2824], ["In", "4i", 0.2807, 0, 0.3406]], "relaxed_in": "r²SCAN", "starting_structure": "a calculated one from the Alexandria database"}, "ground_state": {"method": "r²SCAN", "program": "dft", "energy_above_hull_meV_per_atom": 77, "magnetic_order": "none"}, "notes_on_the_results": {"notes": ["The free electrons' plasma energy is 3.83 eV (4.1 at 28° from a, 3.9 along b and 3.4 at 11° from c). The plasmon is given for light polarised in the direction in which the crystal conducts best. That polarisation's ε₁ first rises through zero at 9.90 eV, but with an ε₂ of 2.0 that is too damped to count as a plasmon. With such a loss a zero counts only if its width is under a fifth of its energy, and this one's width is 4.83 eV. That polarisation has no plasmon up to 24 eV.", "For light polarised in the direction in which the crystal conducts best, the ε₂ of the transitions between bands is already over 1 at 0.3 eV, the lowest energy that is looked at, so no onset is given.", "At 633 nm, depending on the polarisation, the reflectance runs from 53 to 57%, a contrast of 4 points.", "The absorption of a small sphere of it in water has no strong, clear peak between 0.5 and 5 eV, but rises to 65 μm² per μm³ by 5 eV. The sphere's plasmon needs ε₁ near −3.5 and a small ε₂."]}, "run_times": {"this_property": ["r²SCAN single point with independent-particle optics (11 atoms, 360 k-points, 180-point k-mesh for the optics, 201 bands, k·p interpolation between the k-points): 77 s on 16 vCPUs (AMD EPYC)."]}}